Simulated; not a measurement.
{"formula": "YZr3", "space_group": "Pmmn", "property": "orbital make-up of the electronic states", "method": {"name": "r²SCAN, with Löwdin's projections of the states", "program": "our DFT code", "known_error": "In our tests on 61 crystals, our DFT code and VASP agreed within 0.05 eV on a centre and 1 point on a share nine times in ten, but another choice of orbitals often changes a share by 10 to 60% of itself, and typically moves a centre by 0.1 eV, or by 0.3 for an early metal's d and 0.7 for a metal's p."}, "notes": ["Our DFT code projects the states on free atoms' orbitals, made orthogonal by Löwdin's method, and our own script averages over energy, so counts and shares are approximate.", "A shell's centre is the mean energy of the middle 80% of its filled states, over all its element's atoms, and its marks are the means around their 10% and 90% points. Its count includes its share of the bonds, so a formally empty shell has one too.", "Energies are from the Fermi level, and states are counted down to −17 eV. A shell may have gaps between its marks, so its centre is a mean and needn't be a level. Weight in a distant band can pull a mark far out, and the centre too.", "Densities of states are of both spins, and are converged to about 5%, except beside narrow peaks and in dips. Those at the Fermi level are averaged over about 0.1 eV, so beside a steep edge they take in its tail.", "The rest of the states lies in shells that aren't named, such as most elements' outer s, or in no orbital, as between the atoms. Most metals' empty p shells aren't projected on, so their neighbours' counts and shares take in part of that weight.", "The d shell of Y is wide enough to take in part of the neighbours' states, so its weight in the filled states and at the Fermi level can be too high."], "values": {"filled_shells": {"Y 4d": {"electrons_per_atom": 2.2, "centre_eV": -1.31, "lower_mark_eV": -2.5, "upper_mark_eV": -0.3}, "Zr 4d": {"electrons_per_atom": 3.0, "centre_eV": -1.18, "lower_mark_eV": -2.3, "upper_mark_eV": -0.3}}, "states_at_the_fermi_level_per_eV_per_atom": 0.74, "mean_states_per_eV_per_atom_in_ranges_from_the_fermi_level": {"−1.5 to 0 eV": 1.3, "−0.3 to 0 eV": 1.17, "0 to 0.3 eV": 0.75, "0 to 1.5 eV": 1.3}, "shares_at_the_fermi_level_percent": {"Zr 4d": 74, "Y 4d": 15, "the rest": 10}, "states_at_the_fermi_level_per_eV_per_atom_of_its_element": {"Y 4d": 0.46, "Zr 4d": 0.74}}, "structure": {"origin_choice": 2, "cell": {"a": 5.217, "b": 6.683, "c": 5.819}, "sites": [["Y", "2a", 0.25, 0.25, 0.1565], ["Zr", "2b", 0.25, 0.75, 0.1889], ["Zr", "4e", 0.25, 0.0052, 0.6588]], "relaxed_in": "r²SCAN", "starting_structure": "a calculated one from the Open Quantum Materials Database"}, "ground_state": {"method": "r²SCAN", "program": "our DFT code", "energy_above_hull_meV_per_atom": 77, "magnetic_order": "none"}, "notes_on_the_results": {"notes": ["Within 1.5 eV of the Fermi level the density of states, per eV and atom and averaged over about 0.1 eV, is highest (1.93) at +1.25 eV. Within 1.5 eV of the Fermi level it is lowest (0.72) at +0.05 eV."]}, "run_times": {"this_property": ["Our DFT code, r²SCAN single point with density of states (8 atoms, 252 k-points, 1,430-point k-mesh for the density of states): 14 s on 16 vCPUs (AMD EPYC)."]}}